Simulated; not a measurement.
{"formula": "KGa2UCl8", "space_group": "P2/m", "property": "band gap", "method": {"name": "HSE06, without phonons or spin–orbit coupling", "program": "dft", "known_error": "We have no test on such magnets, and in our tests on four magnetic dioxides of actinides HSE06 missed the measured gap by 0.3 eV on average."}, "notes": ["Whether the gap is direct is judged in the zone of the magnetic cell, which is twice as large as the crystal's primitive cell and folds its bands.", "Spin–orbit coupling, which is left out, splits a partly filled f shell, and may change this gap markedly.", "The remaining notes are on the crystal's structure and ground state.", "A partly filled 5f shell has several states in r²SCAN, and a calculation can end in one that is up to 0.1 eV per atom above the lowest, with another gap and another ranking of the magnetic orders. In our tests against measurement, r²SCAN bound uranium's fluorides and chlorides too strongly, by 0.06 to 0.24 eV per atom, and most at its highest valences.", "The ground state's moments on uranium are the spins alone, without the orbital moments that spin–orbit coupling brings. The real moments on uranium, and their order, may be quite different, or they may vanish.", "r²SCAN puts the filled 5f levels of uranium too high and the empty ones too low, so the real gap may be much wider than r²SCAN's, as it was by 1.5 to 2 eV in our tests of three dioxides.", "r²SCAN+rVV10 can choose the wrong magnetic order, or give one to a crystal that really has none."], "caution": "The crystal's structure or ground state is in some doubt; see the notes after the results.", "values": {"band_gap_eV": 1.58, "gap_type": "direct", "least_direct_gap_eV": 1.58, "band_gap_with_spin_orbit_eV": null}, "structure": {"cell": {"a": 6.94, "b": 8.833, "c": 6.256, "beta": 95.21}, "sites": [["K", "1a", 0, 0, 0], ["Ga", "2l", 0.5, 0.2176, 0.5], ["U", "1b", 0, 0.5, 0], ["Cl", "2m", 0.2542, 0, 0.4256], ["Cl", "2n", 0.1967, 0.5, 0.3548], ["Cl", "4o", 0.2255, 0.2939, 0.8805]], "relaxed_in": "r²SCAN+rVV10", "starting_structure": "a calculated one from the Alexandria database"}, "ground_state": {"method": "r²SCAN+rVV10", "program": "dft", "energy_above_hull_meV_per_atom": 213, "band_gap_eV": 0.9, "band_gap_with_spin_orbit_eV": 0.71, "magnetic_order": "antiferromagnetic", "kind_of_order_is_decided_in_this_method": false}, "notes_on_the_results": {"notes": ["HSE06 with spin–orbit coupling isn't set up here for magnets. The change that the coupling makes in r²SCAN+rVV10 would leave a gap of 1.39 eV, but what it does to this partly filled shell there needn't hold in HSE06.", "The remaining notes are on the crystal's structure and ground state.", "The crystal's relaxation moved far from the starting structure.", "The magnetic order is undecided, since the lowest states are too close to rank with confidence.", "The gap depends on the order: in r²SCAN+rVV10 and on the same k-points, another state, with a net moment of 1.0 μB per formula unit, has a gap that is 0.09 eV narrower."]}, "run_times": {"this_property": ["HSE06 single point with band energies, 2 runs (24 atoms, 12 k-points, bands at 7 k-points, spin-polarised): 10 to 11 min each on 32 vCPUs (Intel Xeon).", "PBEsol+U single point, 2 runs (24 atoms, 4 k-points, spin-polarised): 27 to 36 s each on 4 vCPUs (Intel Xeon).", "PBEsol+U search for the lowest filling of the orbitals (24 atoms, 4 k-points, spin-polarised, light settings): 1.9 min on 4 vCPUs (Intel Xeon).", "Together these used 12 vCPU-hours."]}}